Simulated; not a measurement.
{"formula": "CaGe4O9", "space_group": "C2", "property": "vacancy", "of": {"defect": "Ca vacancy", "charge": 0}, "method": {"name": "r²SCAN supercell, relaxed in a fixed cell", "program": "dft", "known_error": "In 25 pure metals the vacancy's energy was 0.3 eV from the measured one on average and up to 1.1 eV off, and five vacancies other than O's in compounds with a gap were 0.2 to 1.1 eV too low; no alloy or metallic compound was checked, and of magnetic compounds only two oxides, whose O vacancies were 0.3 and 0.9 eV too high."}, "notes": ["It is in a supercell of 70 atoms that repeats every 10.1 Å.", "In the compound the chemical potential of Ca is at most its element's, and wherever it is lower, the vacancy costs less by as much.", "Only the neutral defect was calculated, though in a crystal with a gap a charged one may cost less.", "The remaining notes are on the crystal's structure and ground state.", "The gap in r²SCAN is typically 20 to 30% too narrow, by our tests."], "caution": "Some of these results are doubtful; see the notes after them.", "values": {"formation_energy_with_its_atom_put_in_its_element_eV": 11.58, "the_same_with_no_atom_moved_eV": 12.32, "element_as": "fcc Ca (space group Fm-3m)", "change_of_net_moment_muB": 2.0}, "structure": {"cell": {"a": 7.208, "b": 11.119, "c": 4.715, "beta": 116.13}, "sites": [["Ca", "2a", 0, 0, 0], ["Ge", "2a", 0, 0.6865, 0], ["Ge", "2b", 0, 0.5105, 0.5], ["Ge", "4c", 0.2249, 0.286, 0.3173], ["O", "2a", 0, 0.2295, 0], ["O", "4c", 0.1051, 0.8168, 0.8467], ["O", "4c", 0.1441, 0.5718, 0.8755], ["O", "4c", 0.2017, 0.4211, 0.4918], ["O", "4c", 0.2218, 0.6731, 0.4023]], "relaxed_in": "r²SCAN", "starting_structure": "a calculated one from the Open Quantum Materials Database"}, "ground_state": {"method": "r²SCAN", "program": "dft", "energy_above_hull_meV_per_atom": 27, "magnetic_order": "none"}, "notes_on_the_results": {"notes": ["Relaxing moves the nearest atoms: 7 O by 0.07 to 0.27 Å outwards.", "The crystal's gap in r²SCAN is 3.99 eV, and the vacancy leaves 2.0 empty states in it, about 0.7 eV above the valence band. Its filled levels lie up to about 0.2 eV above the valence band.", "Many real oxides, nitrides and halides trap a hole on one or two anions beside a cation's vacancy, and a functional without exact exchange tends to spread it. So such a vacancy's empty levels may lie much deeper in the gap, and nothing here shows that it is a shallow acceptor.", "One Ca lies 6.6 Å away, about as far as the supercell reaches, yet its bond to one O, which is 4.6 Å from the defect, goes from 2.57 to 2.72 Å. So the distortion may be that of the defect and its copies together, and a lone one's may differ. A learned potential (PET-OMat) gave DFT its first guess, and found no other low minimum by pushing the atoms around this vacancy. Four further starting structures for DFT had a new bond between two of the vacancy's anions. Those gave no clearly lower form."]}, "run_times": {"this_property": ["The learned potential PET-OMat, relaxations of a supercell with a vacancy (69 atoms, 1 defect position): 67 s on 16 vCPUs (AMD EPYC).", "r²SCAN relaxation in a fixed cell, 11 runs (9 k-points): from 23 s (69 atoms, 6 steps) to 2.0 min (69 atoms, spin-polarised, 11 steps) on 16 vCPUs (AMD EPYC), summing to 13 min.", "r²SCAN single point, 23 runs (69 atoms, spin-polarised): from 28 s to 50 s (both of those: 9 k-points) on 16 vCPUs (AMD EPYC), summing to 14 min.", "r²SCAN single point, 2 runs (14 atoms): 9 s (45 k-points) and 16 s (120 k-points) on 4 vCPUs (AMD EPYC).", "Together these used 7.6 vCPU-hours.", "Its runs, timed or not, include those on the perfect crystal, but not any shared ones behind its element's energy."]}}